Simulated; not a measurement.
{"formula": "K7O2IBr2", "space_group": "I4/mmm", "property": "spin–orbit splittings at the band edges", "method": {"name": "r²SCAN with spin–orbit coupling", "program": "dft", "known_error": "In our tests on 11 semiconductors with no atom heavier than tellurium, r²SCAN's split-off energies were typically 5% under the measured ones (in Carrier and Wei, arXiv:cond-mat/0403409), while its gaps are usually too narrow, and its spin splittings have had only one test against measurement (Sakano et al., arXiv:1205.3005)."}, "notes": ["The bands, and so the gap, were made self-consistent with spin–orbit coupling, with no atom moved.", "The crystal has an inversion, which with time reversal keeps every level twofold, so no band's spins are split.", "The remaining notes are on the crystal's structure and ground state.", "The gap in r²SCAN+rVV10 is typically 20 to 30% too narrow, by our tests."], "values": {"r²SCAN_gap_without_the_coupling_eV": 1.41, "r²SCAN_gap_with_the_coupling_eV": 1.41, "valence_top_at": "Γ", "conduction_bottom_at": "Γ", "valence_spin_splitting_meV": 0, "valence_spin_splitting_coefficient_α_eV_Å": 0, "conduction_spin_splitting_meV": 0, "conduction_spin_splitting_coefficient_α_eV_Å": 0}, "structure": {"cell": {"a": 5.172, "c": 26.812}, "sites": [["K", "2a", 0, 0, 0], ["K", "4e", 0, 0, 0.1928], ["K", "8g", 0, 0.5, 0.0986], ["O", "4e", 0, 0, 0.0989], ["I", "2b", 0, 0, 0.5], ["Br", "4e", 0, 0, 0.3156]], "relaxed_in": "r²SCAN+rVV10", "starting_structure": "a calculated one from the Alexandria database"}, "ground_state": {"method": "r²SCAN+rVV10", "program": "dft", "energy_above_hull_meV_per_atom": 2, "magnetic_order": "none"}, "notes_on_the_results": {"notes": ["Without the coupling, neither edge is a threefold level that lies clear of the other bands, so no split-off energy is given."]}, "run_times": {"this_property": ["r²SCAN single point, 2 runs (12 atoms): 9 s (25 k-points) and 17 s (100 k-points) on 4 vCPUs (Intel Xeon).", "r²SCAN single point with band energies, 2 runs (12 atoms, 25 k-points): 9 s (bands at 3 k-points) and 17 s (bands at 31 k-points) on 4 vCPUs (Intel Xeon).", "r²SCAN+SOC single point with band energies (12 atoms, 25 k-points, with a search for the band edges over many further k-points): 15 s on 16 vCPUs (Intel Xeon).", "Together these used 7.5 vCPU-minutes."]}}